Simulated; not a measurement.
{"material": "amorphous SiO₂/largely crystalline HfO₂ with an oxide layer of 75% V and 25% Sr", "family": "dipole layers between amorphous silica and largely crystalline hafnia", "design": {"dopant": "V", "codopant": "Sr", "share": 25}, "added_cations_1e14_per_cm2": {"Sr": 1.81, "V": 5.44}, "method": "Learned potentials made this structure. NEP89 quenched the two films, and PET-MAD relaxed them, and then, with every mass set to 25 u, melted the middle of the stack at 5000 K, held it at 3200 K for 4.5 ps, cooled it to 1400 K in 9 ps and then to 100 K, and relaxed it. r²SCAN at 500 eV (PAW, Γ point, dipole correction) then relaxed it for up to 12 steps, towards 0.12 eV/Å. Atoms tagged 0 stayed where the potentials put them, and those tagged 2 moved as one body. The undoped stacks' and crystalline oxides' values were calculated beforehand in the DFT code, with the same PAW files. A threshold shift is the vacuum step of a blank, which is the same stack with a layer of HfO₂, less this stack's.", "check_against_measurements": "This method missed its check: for six elements, differences between mean shifts were 0.32 V off, where 0.25 was allowed and predicting no change gives 0.44. That supports a large change's direction, and not its size. The other quantities are unchecked. Measured with Sr alone, in other stacks: the most negative of five caps of unknown dose (Kirsch et al., Applied Physics Letters, 2008), whose shifts were 0.25 to 0.6 V in size (Sivasubramani et al., VLSI Symposium 2007). No measured shift was compared for V.", "limits": "There is no silicon channel, gate metal or fixed charge, and the layer was put at the interface by hand. The potentials have no explicit long-range electrostatics. PET-MAD's energies favour large dipoles more than r²SCAN's do, so it probably exaggerates differences between layers. The slab's free faces can set its gap. The melt's height is fixed by an assumed volume for each oxide, which the added thickness mostly repeats.", "note": "This is one small glass. Its step scatters from glass to glass by 0.6 to 1.2 V, depending on the layer, so only the mean of many is a prediction. A state's shares are as the DFT code divides it among the atoms, and another division would give other shares.", "zero_of_the_shifts": "The blank only adds HfO₂ to HfO₂, which should shift nothing, yet its vacuum step lies 0.26 ± 0.05 V from that of the stack with no layer, for an unknown cause. So the zero of these shifts is unsure by about that much, and those from the blank were mostly more negative than the measured ones.", "threshold_shift_of_all_cells_V": {"mean": -0.378, "standard_error": 0.071, "cells": 126, "mean_from_the_stack_with_no_layer": -0.111}, "r2SCAN": {"vacuum_step_hafnia_less_silica_eV": -0.915, "slab_gap_eV": 2.254, "highest_filled_state_shares": {"O": 0.96, "Si": 0.0, "Hf": 0.04, "V": 0.0, "Sr": 0.0}, "lowest_empty_state_shares": {"O": 0.29, "Si": 0.0, "Hf": 0.03, "V": 0.68, "Sr": 0.0}, "threshold_shift_V": -0.481, "largest_force_left_eV_per_angstrom": 0.111, "dopants": {"Sr": {"effective_coordination_number": 6.47, "oxygen_bond_angstrom": 2.533, "share_of_its_oxygens_on_Si": 0.08, "share_of_its_oxygens_on_Hf": 0.67}, "V": {"effective_coordination_number": 3.99, "oxygen_bond_angstrom": 1.727, "share_of_its_oxygens_on_Si": 0.04, "share_of_its_oxygens_on_Hf": 0.71}}, "Si_O_Si_bridges": 46, "oxygens_on_one_Si": 4, "O_O_bonds": 0}, "structure_from_the_learned_potentials": {"cell_angstrom": [10.5, 10.5, 30.0], "elements": "O O Si O Si O O O O O Si Si O O O O O O O Si O O Si O O O O O Si O O O O Si O Si O Si O O Si O O O Si O O O Si O Si Si Si Si Si O O O O O O O O O Si Si Si Si O Si O Si O O O Hf O O O O O O O Hf Hf O O O O O Hf Hf O O O O O O Hf Hf O O Hf O Hf O O Hf Hf O Hf Hf O O Hf O Hf O O Hf O O O O O O Hf O Hf O O Hf O O O Hf O Hf Hf O O Hf Hf O O O O O O V V O Sr O Sr O V O O O V O O O O V V O O", "tags": "1110110010000111110001001100101010111010100110110100000000110000011111112122121211122221112122111121111112211221122212222121222211221112112221121111111111111111111111111", "positions_angstrom": [[2.408, 3.56, 12.132], [10.231, 4.642, 9.684], [1.213, 0.696, 9.396], [2.556, 7.418, 8.861], [1.591, 2.165, 12.038], [6.395, 1.106, 15.5], [2.048, 0.667, 8.034], [3.734, 3.728, 6.101], [1.297, 9.656, 9.952], [0.396, 8.59, 7.817], [4.088, 7.032, 8.511], [5.14, 9.681, 6.982], [4.251, 5.845, 7.424], [5.544, 4.111, 18.185], [2.15, 1.035, 13.016], [8.189, 3.819, 12.518], [0.187, 7.294, 10.029], [0.823, 5.614, 11.871], [7.866, 5.01, 7.712], [4.957, 4.532, 6.785], [5.914, 10.472, 8.184], [8.336, 10.389, 9.249], [1.022, 4.642, 8.674], [4.654, 8.32, 7.721], [8.444, 1.51, 13.752], [6.349, 9.363, 10.503], [7.579, 8.41, 8.012], [7.849, 2.363, 8.451], [8.916, 2.368, 12.431], [9.134, 9.117, 5.94], [0.034, 2.444, 12.454], [1.551, 3.405, 7.763], [7.196, 4.199, 10.081], [1.189, 8.236, 9.165], [6.855, 10.068, 13.072], [10.195, 5.934, 10.735], [5.276, 7.882, 12.225], [7.139, 3.821, 8.531], [3.502, 5.924, 11.867], [9.204, 5.132, 5.569], [2.267, 4.998, 11.409], [6.347, 9.361, 5.906], [3.873, 10.435, 6.309], [2.242, 4.896, 9.758], [5.746, 9.419, 12.032], [7.524, 7.031, 5.825], [6.11, 5.472, 11.944], [10.291, 1.404, 9.072], [2.306, 0.413, 6.451], [1.831, 1.656, 10.524], [7.704, 5.474, 6.163], [7.001, 9.549, 9.007], [0.225, 5.644, 5.956], [2.143, 3.384, 6.221], [7.676, 8.526, 6.387], [5.615, 3.677, 8.002], [6.231, 4.824, 5.757], [2.024, 1.841, 5.717], [4.944, 6.705, 9.841], [8.472, 1.732, 11.02], [0.423, 7.21, 5.5], [0.58, 5.734, 7.55], [1.295, 9.807, 5.785], [1.266, 4.502, 5.392], [0.193, 8.676, 6.225], [4.961, 6.504, 11.466], [7.542, 4.898, 11.481], [8.727, 1.416, 9.448], [8.682, 6.052, 11.273], [7.394, 0.399, 14.366], [4.408, 10.319, 12.316], [3.282, 10.471, 13.494], [9.228, 6.82, 22.774], [0.921, 7.709, 16.197], [7.479, 9.572, 24.547], [5.731, 8.284, 24.167], [3.944, 0.156, 20.799], [2.233, 4.3, 22.584], [8.416, 7.104, 18.321], [3.983, 1.89, 24.606], [9.212, 4.644, 18.952], [6.208, 9.514, 19.234], [3.749, 0.484, 14.931], [9.235, 3.041, 24.172], [0.48, 0.456, 23.073], [5.737, 4.292, 22.587], [0.484, 1.89, 24.601], [5.912, 6.652, 19.43], [3.961, 2.395, 16.783], [7.723, 5.364, 20.9], [9.229, 8.284, 24.166], [9.172, 9.92, 20.245], [3.976, 9.574, 24.542], [7.48, 7.132, 24.594], [2.358, 9.43, 18.27], [8.364, 5.326, 16.275], [3.452, 7.628, 16.264], [8.705, 10.2, 18.291], [7.48, 5.701, 23.067], [5.766, 1.055, 20.218], [7.492, 6.456, 14.09], [2.728, 7.593, 19.969], [9.591, 6.779, 19.918], [0.287, 2.793, 21.238], [2.29, 9.5, 20.322], [3.978, 7.134, 24.593], [3.98, 4.329, 24.539], [8.918, 3.607, 20.66], [3.489, 3.399, 18.494], [0.476, 9.575, 24.538], [3.979, 5.703, 23.067], [5.961, 2.819, 16.652], [4.548, 2.804, 20.101], [7.485, 1.888, 24.608], [3.981, 0.456, 23.079], [0.482, 4.331, 24.535], [2.184, 5.613, 20.267], [5.734, 9.542, 22.589], [2.231, 6.822, 22.769], [5.735, 3.038, 24.174], [2.233, 1.57, 22.785], [6.306, 3.877, 14.956], [5.73, 6.816, 22.777], [6.734, 8.253, 17.119], [2.228, 9.546, 22.584], [9.233, 4.295, 22.584], [2.234, 3.042, 24.17], [5.734, 1.567, 22.792], [6.863, 10.284, 17.285], [7.092, 2.888, 20.438], [9.231, 1.57, 22.788], [7.482, 0.453, 23.08], [0.295, 5.55, 21.029], [6.058, 1.382, 18.241], [0.039, 3.621, 16.655], [2.23, 8.286, 24.163], [8.071, 8.197, 20.452], [3.185, 0.414, 16.861], [0.48, 5.705, 23.062], [7.485, 4.328, 24.542], [9.225, 9.545, 22.587], [5.823, 4.583, 20.269], [2.229, 7.378, 17.852], [0.481, 7.135, 24.589], [4.064, 5.376, 20.962], [5.642, 6.266, 16.064], [8.178, 10.048, 15.536], [1.396, 10.401, 15.931], [0.681, 6.448, 18.676], [6.934, 7.879, 19.038], [1.238, 8.934, 14.972], [2.51, 9.019, 13.751], [9.935, 1.15, 16.504], [7.584, 0.465, 20.977], [8.954, 7.723, 15.927], [9.916, 2.123, 19.021], [6.879, 5.482, 15.227], [8.067, 2.774, 17.058], [3.073, 5.459, 18.348], [10.32, 9.006, 14.215], [5.095, 8.074, 16.136], [2.266, 1.56, 18.536], [0.149, 8.493, 20.254], [1.797, 3.703, 19.589], [0.676, 0.376, 20.67], [0.884, 2.106, 19.827], [9.118, 4.106, 17.28], [5.385, 8.62, 14.69], [4.805, 9.763, 17.035]]}, "structure_after_r2SCAN": {"cell_angstrom": [10.5, 10.5, 30.0], "elements": "O O Si O Si O O O O O Si Si O O O O O O O Si O O Si O O O O O Si O O O O Si O Si O Si O O Si O O O Si O O O Si O Si Si Si Si Si O O O O O O O O O Si Si Si Si O Si O Si O O O Hf O O O O O O O Hf Hf O O O O O Hf Hf O O O O O O Hf Hf O O Hf O Hf O O Hf Hf O Hf Hf O O Hf O Hf O O Hf O O O O O O Hf O Hf O O Hf O O O Hf O Hf Hf O O Hf Hf O O O O O O V V O Sr O Sr O V O O O V O O O O V V O O", "tags": "1110110010000111110001001100101010111010100110110100000000110000011111112122121211122221112122111121111112211221122212222121222211221112112221121111111111111111111111111", "positions_angstrom": [[2.455, 3.557, 12.115], [10.231, 4.629, 9.68], [1.213, 0.691, 9.387], [2.556, 7.418, 8.861], [1.644, 2.162, 11.995], [6.507, 0.92, 15.342], [2.048, 0.667, 8.034], [3.734, 3.728, 6.101], [1.295, 9.657, 9.956], [0.396, 8.59, 7.817], [4.088, 7.032, 8.511], [5.14, 9.681, 6.982], [4.251, 5.845, 7.424], [5.684, 3.932, 17.975], [2.228, 1.008, 12.932], [8.251, 3.828, 12.494], [0.198, 7.284, 10.026], [0.811, 5.592, 11.867], [7.866, 5.01, 7.712], [4.957, 4.532, 6.785], [5.914, 10.472, 8.184], [8.325, 10.394, 9.265], [1.022, 4.642, 8.674], [4.654, 8.32, 7.721], [8.536, 1.469, 13.664], [6.36, 9.252, 10.451], [7.579, 8.41, 8.012], [7.849, 2.363, 8.451], [8.98, 2.381, 12.383], [9.134, 9.117, 5.94], [0.096, 2.45, 12.41], [1.551, 3.405, 7.763], [7.209, 4.195, 10.077], [1.189, 8.236, 9.165], [6.984, 9.99, 12.93], [10.191, 5.926, 10.723], [5.294, 7.839, 12.195], [7.139, 3.821, 8.531], [3.488, 5.933, 11.868], [9.204, 5.132, 5.569], [2.264, 4.996, 11.406], [6.347, 9.361, 5.906], [3.873, 10.435, 6.309], [2.237, 4.9, 9.758], [5.806, 9.355, 11.974], [7.524, 7.031, 5.825], [6.089, 5.414, 11.922], [10.294, 1.387, 9.042], [2.306, 0.413, 6.451], [1.852, 1.679, 10.475], [7.704, 5.474, 6.163], [7.001, 9.549, 9.007], [0.225, 5.644, 5.956], [2.143, 3.384, 6.221], [7.676, 8.526, 6.387], [5.615, 3.677, 8.002], [6.231, 4.824, 5.757], [2.024, 1.841, 5.717], [4.942, 6.672, 9.829], [8.505, 1.756, 10.988], [0.423, 7.21, 5.5], [0.58, 5.734, 7.55], [1.295, 9.807, 5.785], [1.266, 4.502, 5.392], [0.193, 8.676, 6.225], [4.956, 6.467, 11.447], [7.553, 4.897, 11.473], [8.736, 1.416, 9.428], [8.674, 6.064, 11.242], [7.544, 0.292, 14.223], [4.508, 10.318, 12.18], [3.359, 10.409, 13.334], [9.395, 6.565, 22.52], [1.046, 7.472, 15.931], [7.645, 9.318, 24.293], [5.898, 8.029, 23.913], [4.098, -0.068, 20.545], [2.399, 4.045, 22.33], [8.59, 6.935, 18.065], [4.149, 1.635, 24.352], [9.35, 4.453, 18.691], [6.388, 9.309, 19.018], [3.876, 0.34, 14.772], [9.401, 2.786, 23.918], [0.647, 0.201, 22.819], [5.903, 4.037, 22.333], [0.651, 1.635, 24.347], [6.095, 6.443, 19.189], [4.123, 2.179, 16.609], [7.904, 5.144, 20.649], [9.396, 8.03, 23.912], [9.348, 9.693, 20.042], [4.142, 9.319, 24.288], [7.646, 6.877, 24.34], [2.467, 9.214, 18.034], [8.472, 5.158, 16.025], [3.57, 7.549, 15.987], [8.882, 10.004, 18.087], [7.647, 5.446, 22.813], [5.93, 0.856, 20.012], [7.574, 6.329, 13.893], [2.901, 7.378, 19.695], [9.744, 6.557, 19.676], [0.466, 2.574, 21.053], [2.443, 9.267, 20.086], [4.144, 6.879, 24.339], [4.147, 4.074, 24.285], [9.079, 3.387, 20.406], [3.631, 3.197, 18.284], [0.642, 9.32, 24.284], [4.145, 5.448, 22.813], [6.098, 2.642, 16.456], [4.699, 2.584, 19.873], [7.651, 1.633, 24.354], [4.148, 0.201, 22.825], [0.649, 4.076, 24.281], [2.338, 5.426, 20.024], [5.901, 9.288, 22.335], [2.398, 6.568, 22.515], [5.901, 2.783, 23.92], [2.4, 1.315, 22.531], [6.364, 3.729, 14.768], [5.897, 6.561, 22.523], [6.896, 8.088, 16.894], [2.394, 9.291, 22.33], [9.399, 4.04, 22.33], [2.4, 2.787, 23.916], [5.9, 1.312, 22.538], [7.04, 10.115, 17.098], [7.257, 2.676, 20.209], [9.398, 1.316, 22.534], [7.648, 0.198, 22.826], [0.442, 5.31, 20.77], [6.253, 1.211, 18.053], [0.178, 3.446, 16.406], [2.396, 8.031, 23.909], [8.238, 7.971, 20.222], [3.308, 0.202, 16.682], [0.646, 5.45, 22.808], [7.652, 4.074, 24.288], [9.391, 9.291, 22.333], [5.987, 4.377, 20.032], [2.364, 7.154, 17.594], [0.647, 6.88, 24.335], [4.216, 5.148, 20.694], [5.752, 6.128, 15.873], [8.365, 9.93, 15.351], [1.53, 10.17, 15.705], [0.819, 6.252, 18.433], [7.111, 7.68, 18.806], [1.379, 8.718, 14.729], [2.63, 8.934, 13.489], [10.145, 0.969, 16.394], [7.757, 0.243, 20.734], [9.078, 7.555, 15.651], [10.056, 1.964, 18.839], [6.963, 5.329, 15.018], [8.222, 2.59, 16.828], [3.204, 5.254, 18.083], [10.464, 8.824, 13.97], [5.236, 7.952, 15.955], [2.357, 1.362, 18.284], [0.323, 8.265, 20.049], [1.941, 3.502, 19.369], [0.834, 0.163, 20.432], [1.038, 1.917, 19.631], [9.254, 3.94, 17.021], [5.583, 8.564, 14.547], [4.956, 9.598, 16.893]]}, "run_times": ["melt and quench of 2 cells with the learned potential PET-MAD, 64 runs (169 atoms): 2,301 to 7,429 s each on 4 vCPUs (AMD EPYC, Intel Xeon).", "r²SCAN relaxation, 128 runs (169 atoms): 111 to 795 s each on 16 vCPUs (AMD EPYC, Intel Xeon).", "HSE06 single point, 4 runs (169 atoms): 723 to 1,147 s each on 16 vCPUs (AMD EPYC, Intel Xeon)."]}